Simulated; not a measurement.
{"formula": "BaCaNi3", "space_group": "P3m1", "property": "relaxed structure and formation energy", "method": {"name": "r²SCAN+rVV10", "program": "dft", "known_error": "On layered crystals in our tests, it missed measured formation enthalpies by 0.08 eV per atom and volumes by 1.9% on average. Its competing phases and elements may have used any of our builds. Put on one zero, their energies agreed within 0.13 meV per atom in nine of ten, but about one magnetic run in fifty ended in another state."}, "notes": ["A learned potential took the relaxation's first steps, and DFT finished it. No distortion of lower symmetry was looked for, except any that an order of spins or orbitals brings, so the crystal may be unstable against one.", "The hull is built from a list of measured and predicted phases of these elements, in the same method. Most of those were relaxed by a learned potential and then loosely by DFT, which in a few left the potential's cell as it was.", "In our tests the cohesive energies of 22 transition metals missed by 0.4 eV per atom on average, and a compound carries its elements' errors in proportion.", "The states at the Fermi level are averaged over about 0.1 eV.", "A label such as Ni1 counts that element's sites, in the structure's order.", "Our list of phases has no other structure of this formula, so none was compared."], "caution": "Some of these results are doubtful; see the notes after them.", "values": {"formation_energy_eV_per_atom": -0.021, "energy_above_hull_meV_per_atom": 62, "cohesive_energy_eV_per_atom": 3.85, "band_gap_eV": 0.0, "states_at_fermi_level_per_eV_per_atom": 0.64, "unenhanced_sommerfeld_coefficient_mJ_per_K2_per_mol_of_atoms": 1.52, "density_g_per_cm3": 4.79, "volume_Å3_per_atom": 24.48, "magnetic_order": "ferromagnetic", "kind_of_order_is_decided_in_this_method": false, "net_moment_μB_per_formula_unit": 0.47, "dimensions_of_bonding": 2, "is_polar": true, "nearest_neighbours_Å": {"Ni–Ni": 2.36, "Ca–Ni": 2.6, "Ba–Ni": 2.81}, "neighbours": {"Ba": "7 Ni (1 at 2.81, 3 at 3.16 and 3 at 3.46 Å)", "Ca": "7 Ni (1 at 2.60, 3 at 3.02 and 3 at 3.20 Å)", "Ni1": "6 Ni (3 at 2.36 and 3 at 2.44 Å), 1 Ba at 2.81 Å and 3 Ca at 3.02 Å", "Ni2": "6 Ni (3 at 2.38 and 3 at 2.44 Å), 1 Ca at 2.60 Å and 3 Ba at 3.16 Å", "Ni3": "6 Ni (3 at 2.36 and 3 at 2.38 Å), 3 Ca at 3.20 Å and 3 Ba at 3.46 Å [distorted icosahedron]"}, "lowest_mixture_of_other_formulas": [{"formula": "CaNi3", "space_group": "R-3m", "share_of_atoms": 0.8, "formation_energy_eV_per_atom": -0.104, "structure_is_from": "the Materials Project"}, {"formula": "Ba", "share_of_atoms": 0.2}], "energy_above_that_mixture_meV_per_atom": 62}, "structure": {"cell": {"a": 4.056, "c": 8.593}, "sites": [["Ba", "1a", 0, 0, 0], ["Ca", "1b", "1/3", "2/3", 0.4506], ["Ni", "1a", 0, 0, 0.6734], ["Ni", "1b", "1/3", "2/3", 0.7528], ["Ni", "1c", "2/3", "1/3", 0.7037]], "relaxed_in": "r²SCAN+rVV10", "before_relaxation": {"source": "a calculated one from the Open Quantum Materials Database", "space_group": "P3m1", "cell": {"a": 4.103, "c": 8.598}, "sites": [["Ba", "1a", 0, 0, 0], ["Ca", "1b", "1/3", "2/3", 0.4435], ["Ni", "1a", 0, 0, 0.6622], ["Ni", "1b", "1/3", "2/3", 0.7479], ["Ni", "1c", "2/3", "1/3", 0.6997]]}}, "notes_on_the_results": {"notes": ["The strongest bonds, judged by their lengths, form layers, and the shortest contact between those is Ba–Ca at 4.53 Å.", "The formation energy is relative to bcc Ba, fcc Ca and ferromagnetic fcc Ni.", "The magnetic order is undecided, since the lowest states are too close to rank with confidence. DFT often gives a metal weak moments that the real one lacks, so this one's may not be real."]}, "run_times": {"relaxation_and_ground_state": ["The learned potential PET-OMat, first guess at the structure, which DFT may not use (5 atoms): 9 s on 4 vCPUs (AMD EPYC).", "r²SCAN+rVV10 single point, 13 runs: from 9 s (5 atoms, 300 k-points, light settings) to 30 s (10 atoms, 150 k-points, spin-polarised, light settings) on 4 vCPUs (AMD EPYC), summing to 4.3 min.", "r²SCAN+rVV10 single point, 8 runs (10 atoms, 200 k-points, spin-polarised, light settings): 14 to 39 s each on 16 vCPUs (AMD EPYC), summing to 3.1 min.", "r²SCAN+rVV10 relaxation, 6 runs: from 10 s (5 atoms, 405 k-points, 6 steps) to 37 s (5 atoms, 882 k-points, spin-polarised, 6 steps) on 16 vCPUs (AMD EPYC), summing to 1.9 min.", "r²SCAN+rVV10 single point with band energies (5 atoms, 882 k-points, bands at 202 k-points, spin-polarised): 38 s on 16 vCPUs (AMD EPYC).", "Together these used 1.8 vCPU-hours."]}}